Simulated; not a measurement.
{"formula": "SiO2", "space_group": "P3_221", "property": "point defect", "of": {"defect": "C on Si's site"}, "method": {"name": "HSE06 supercell at one k-point, with the atoms relaxed from where r²SCAN left them after a search in PBEsol, and corrected for its size, with r²SCAN's changes of energy in a larger supercell of 162 atoms", "program": "VASP 6.6.1, with our DFT code for the band gap and the permittivities, and pydefect 0.10.1 for the correction", "known_error": "This sort of defect wasn't checked systematically, but donors' levels deeper than 0.1 eV were 0.3 eV from measured ones on average, and anion vacancies' 0.5 eV; it binds localised holes less deeply than our study in r²SCAN, by up to 2 eV in the widest gaps; those tests had no larger supercell and no relaxation in the hybrid. This method failed a later check on impurities of many sorts, though it would have passed without the cases in Ge. It missed 11 of 52 measured levels, and we allowed at most a fifth. With each missed one put at a band edge, it was off by 17% of the gap on average, and a guess of mid-gap by 24%. That leaves out 54 more, which it hadn't settled or hadn't been run for. Of the 33 in hosts other than Ge it missed 2, and was off by 9%, against that guess's 24%."}, "notes": ["Charges from +2 to −2 were calculated, in a supercell of 72 atoms whose images lie 9.8 Å apart. There, at one mean-value k-point, away from Γ, VASP relaxed 23 defect structures with PBEsol, and then, with r²SCAN, the best at each charge that the defect held. A relaxation stops, often at its first step in the second functional, once it is predicted to gain under 4 meV more in the first or 8 meV in the second, and that gain is counted. One that runs out of steps may have up to 50 meV left. The size correction (after Kumagai and Oba) uses a static permittivity of 4.4 to 4.6 by axis.", "An electron that might trap itself beside it wasn't sought. This C has no valence electron left to give once the defect's charge is 0, so at +2 the further holes are on the host's atoms, some of which may have formed a new bond. Only the nearest neighbours are listed, so longer bonds may be left out.", "The remaining notes are on the crystal's structure and ground state.", "The gap in r²SCAN is typically 20 to 30% too narrow, by our tests."], "caution": "Some of these results are doubtful; see the notes after them.", "structure": {"cell": {"a": 4.923, "c": 5.418}, "sites": [["Si", "3a", 0.4693, 0, "2/3"], ["O", "6c", 0.1448, 0.7315, 0.5483]], "relaxed_in": "r²SCAN", "starting_structure": "a measured one from the Crystallography Open Database"}, "values": {"host_band_gap_eV": 7.81, "stable_charges": [2, 1, 0, -2], "transition_levels": [{"charges": "+2/+1", "above_valence_band_eV": 0.52, "below_conduction_band_eV": 7.29}, {"charges": "+1/0", "above_valence_band_eV": 0.77, "below_conduction_band_eV": 7.04}, {"charges": "0/-2", "above_valence_band_eV": 7.35, "below_conduction_band_eV": 0.46}], "capture_of_a_carrier": {"charge_before": 1, "captures": "electron", "zero_phonon_line_eV": 7.04, "relaxation_energy_eV": 3.05, "mean_phonon_energy_meV": 62, "huang_rhys_factor": 49.4, "classical_barrier_to_nonradiative_capture_eV": 1.3, "emission_peak_if_radiative_eV": 3.98, "emission_width_at_300_K_eV": 1.12}}, "ground_state": {"method": "r²SCAN", "program": "our DFT code", "energy_above_hull_meV_per_atom": 0, "magnetic_order": "none"}, "notes_on_the_results": {"notes": ["VASP then relaxed the perfect cell and six of the defect's structures in HSE06, on the same lattice. The perfect cell's atoms moved by up to 0.02 Å, which gained 0.05 eV, and the defect's structures were given the same moves beforehand. The valence-band top is the perfect cell's highest level, moved by r²SCAN's step from its k-point to the true top. The gap of 7.81 eV is HSE06's by our DFT code on r²SCAN's structure, plus the 0.03 eV by which relaxing widened it at the cell's k-point.", "With r²SCAN, VASP also relaxed the states that are stable or nearly so in a larger supercell, of 162 atoms whose images lie 13.8 Å apart, and corrected them likewise. That changed their energies by −0.18 eV at +1, −0.13 eV at 0, −0.07 eV at −1 and −0.11 eV at −2. HSE06 wasn't run in that cell, and its energies at those charges are given the same changes.", "As the Fermi level rises through the gap, the defect's charge goes from +2 to +1, then 0, then −2. (+2/+1) lies 0.52 eV above the valence-band top and 7.29 eV below the conduction-band bottom. (+1/0) lies 0.77 eV above the valence-band top and 7.04 eV below the conduction-band bottom. (0/−2) lies 7.35 eV above the valence-band top and 0.46 eV below the conduction-band bottom. It takes more than one electron at once (negative U), and there the charge −1 lies 0.62 eV higher.", "Counting from the valence-band top, the study from r²SCAN's energies, in HSE06's gap of 7.78 eV on r²SCAN's structure, has (+1/0) at 2.02 eV; (0/−2) at 7.24 eV. That study's energy at a charge of +1 isn't plain r²SCAN's, whose self-interaction tends to spread a carrier. The trapped hole's energy is taken from its orbital, as calculated in the same structure without that carrier.", "At a charge of 0, it has 4 O at 1.38 Å, where Si had 4 O at 1.61 Å. At a charge of +1, with one unpaired electron and 90% of the atoms' spin on one O, it has 3 O at 1.28 Å, where Si had 4 O at 1.61 Å, and lies 0.7 Å off the site. At a charge of −2, it has 3 O at 1.43 Å, where Si had 4 O at 1.61 Å, and one O atom has moved 1.6 Å away from the defect's site. At a charge of +2, it has 3 O at 1.26 to 1.30 Å, where Si had 4 O at 1.61 Å, and lies 0.8 Å off the site, and one O atom has moved 2.2 Å off its site.", "The defect's own relaxation in HSE06 gained 0.04 eV at +2, 0.04 eV at +1, 0.01 eV at 0, 0.01 eV at −1 and 0.04 eV at −2. With self-interaction taken out, the study in r²SCAN traps a hole 2.02 eV from the valence-band top, at a charge of +1. Methods can differ by half an eV or more on such a carrier, even on one structure.", "At a charge of +1 the defect can capture an electron from the conduction-band bottom, which frees 7.04 eV. The atoms then move, by 6.3 amu^½ Å in mass-weighted distance, and give 3.05 eV to phonons, so the emission peaks at 3.98 eV. Of that relaxation, 0.38 eV is the correction for the cell's size, mostly for the ions' polarisation beyond it. The motion and its forces are only those within the cell. By the forces that set off that motion, the phonons' mean energy is 62 meV, and so the Huang–Rhys factor is 49. That makes the band 1.02 eV wide at half its height in the cold, and 1.12 eV at 300 K. The two states' parabolas cross 1.3 eV up, which is the classical barrier to capture without light. Any error in HSE06's gap passes into these energies. Stiff modes rule the phonons' mean energy, so the Huang–Rhys factor is a lower bound. In our one test, HSE06 put the emission of C in GaN 0.6 eV too low.", "At a charge of −2 at least one starting structure didn't settle, or rearranged the whole cell, and is left out.", "The larger supercell lowers the level (+2/+1) by 0.18 eV, or 2% of the gap. That move may be false, since the charge +2 wasn't run there and got no change. In the study in r²SCAN, the last hole at a charge of +2 is bound hardly more deeply, if at all, than one that traps itself in the perfect crystal, which gains 0.68 eV with its self-interaction avoided. So it may belong or pass to the host, and that charge may not be stable. HSE06 often makes so wide a gap too narrow, by a few tenths of an eV or, in the widest, by over 2 eV, so levels may lie further from one edge or both than is given, and one just inside the true gap may be missed."]}, "run_times": {"this_property": ["Our DFT code, r²SCAN single point (9 atoms, 5×5×5 k-mesh): 3 s on 4 vCPUs (AMD EPYC).", "Our DFT code, HSE06 single point with band energies (9 atoms, 4×4×4 k-mesh, bands at 3 k-points): 11 s on 16 vCPUs (AMD EPYC).", "Our DFT code, r²SCAN single point with band energies (9 atoms, 180 k-points, bands at 4 k-points): 4 s on 4 vCPUs (AMD EPYC).", "Our DFT code, r²SCAN DFPT Γ-point phonons, permittivity and Born charges with their ground state (9 atoms, 5×5×5 k-mesh, 5×5×5 k-mesh for the density and further k-points of its own for the field's response): 11 s on 16 vCPUs (AMD EPYC).", "pydefect, finite-size charge corrections, 38 runs: 2 to 4 s each on 4 vCPUs (AMD EPYC), summing to 1.7 min.", "Its runs, timed or not, include those on the perfect crystal, and the semilocal search for the defect's structures."]}}